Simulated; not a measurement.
{"formula": "OsSb2", "space_group": "Pnnm", "property": "relaxed structure and ground state", "method": {"name": "optB88-vdW", "program": "VASP 6.6.1", "in_general": "The crystal is relaxed with density functional theory in VASP, a plane-wave PAW code, using optB88-vdW, a nonlocal van der Waals functional, with spin. DFT starts from a learned potential's guess (PET-MAD or PET-OMat) where that lies near the starting structure, and from the starting structure too where the guess goes far. A few collinear magnetic orders are tried wherever a moment survives, and the relaxation keeps the starting symmetry unless such an order lowers it. All this is at 0 K, for perfectly ordered crystals, without zero-point energy, spin–orbit coupling or a Hubbard U. VASP gives the energies, forces and stresses, and our own optimiser moves the atoms and the cell, with the stress corrected for the finite cutoff."}, "values": {"volume_Å3_per_atom": 22.23, "density_g_per_cm3": 10.8, "formation_energy_eV_per_atom": 0.032, "band_gap_eV": 0.37, "least_direct_gap_eV": 0.74, "magnetic_order": "none"}, "structure": {"cell": {"a": 6.015, "b": 6.777, "c": 3.271}, "sites": [["Os", "2a", 0, 0, 0], ["Sb", "4g", 0.1819, 0.3584, 0]], "relaxed_in": "optB88-vdW", "starting_structure": "a measured one from the Crystallography Open Database", "before_relaxation": {"space_group": "Pnnm", "cell": {"a": 5.938, "b": 6.696, "c": 3.204}, "sites": [["Os", "2a", 0, 0, 0], ["Sb", "4g", 0.1804, 0.3589, 0]]}}, "measured": ["Measured at 298 K: a = 5.938 Å, b = 6.696 Å and c = 3.204 Å (Bugaris et al., Inorganic Chemistry, 2014; COD 4340967). The relaxed volume is 4.7% larger. In the measured cell, the relaxed fractional coordinates put every atom within 0.01 Å of its measured place."], "notes_on_the_results": {"notes": ["Relaxed OsSb₂: space group Pnnm, 6 atoms in the primitive cell, 22.23 Å³ per atom, 10.80 g/cm³", "Neighbours: Os has 6 Sb (2 at 2.66 and 4 at 2.69 Å) and 2 Os at 3.27 Å. Sb has 3 Os (1 at 2.66 and 2 at 2.69 Å) and 1 Sb at 2.91 Å.", "Formation energy: 0.032 eV per atom, from hcp Os (space group P6_3/mmc) and rhombohedral Sb (space group R-3m).", "Magnetism: no moments survive from a start with parallel spins.", "Band gap (optB88-vdW): 0.37 eV, indirect, from the zone-boundary point k = (0.5, 0.5, 0.5) to a point near k = (0, 0, 0.26). The least direct gap is 0.74 eV, at a point near k = (0, 0.25, 0.27). Here k is in the reciprocal axes of the conventional cell."]}, "run_times": {"this_calculation": ["VASP, optB88-vdW single point, 3 runs (6 atoms): from 45 s (192 k-points) to 55 s (160 k-points) on 16 vCPUs (AMD EPYC), summing to 2.5 min.", "The learned potential PET-OMat, finite-difference Hessian to precondition DFT's relaxation (6 atoms): 6 s on 4 vCPUs (AMD EPYC).", "VASP, optB88-vdW relaxation (6 atoms, 72 k-points, 4 steps): 2.0 min on 16 vCPUs (AMD EPYC).", "VASP, optB88-vdW single point with band energies (6 atoms, 160 k-points, bands at 245 k-points): 3.4 min on 16 vCPUs (AMD EPYC).", "Together these used 2.1 vCPU-hours."]}}